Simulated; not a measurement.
{"formula": "Li3FeSiO5", "space_group": "Pna2_1", "property": "magnetic ground state among collinear orders", "method": {"name": "r²SCAN+U (U = 2.5 eV on Fe)", "program": "dft", "known_error": "On oxides and halides with a U in our tests, it told rightly whether a magnet has a net moment or is an antiferromagnet in 158 of 184, missed measured ordered moments by 0.3 μB on average, and gave an order to 10 of 11 that really have none. Its competing phases and elements may have used any of our builds. Put on one zero, their energies agreed within 0.13 meV per atom in nine of ten, but about one magnetic run in fifty ended in another state."}, "notes": ["The moments are spins alone, and a site's is that within a sphere whose radius is about 0.4 of its atom's shortest bond.", "A label such as O3 counts that element's sites, in the structure's order.", "In our tests on oxides, the gap in r²SCAN with a U missed measured ones by 0.5 eV on average, and was about as often too wide as too narrow."], "caution": "Some of these results are doubtful; see the notes after them.", "values": {"magnetic_order": "antiferromagnetic", "kind_of_order_is_decided_in_this_method": true, "net_moment_μB_per_formula_unit": 0.0, "site_moments_μB": {"Fe": [3.73, -3.73], "O3": [0.12, -0.12], "O5": [0.11, -0.11]}, "list_of_orders": [{"order": "the ground state's order (spins opposed in all of the Fe–Fe pairs at 3.17 Å, all at 4.89 Å and half at 6.86 Å)", "energy_meV_per_magnetic_atom": -153}, {"order": "spins opposed in all of the Fe–Fe pairs at 3.17 Å, none at 4.89 Å and none at 6.86 Å", "energy_meV_per_magnetic_atom": -152}, {"order": "spins opposed in all of the Fe–Fe pairs at 3.17 Å, none at 4.89 Å and all at 6.86 Å", "energy_meV_per_magnetic_atom": -151}, {"order": "spins opposed in half of the Fe–Fe pairs at 3.17 Å, all at 4.89 Å and half at 6.86 Å", "energy_meV_per_magnetic_atom": -79}, {"order": "parallel spins", "energy_meV_per_magnetic_atom": 0}]}, "structure": {"cell": {"a": 5.401, "b": 15.581, "c": 4.884}, "sites": [["Li", "4a", 0.1628, 0.0919, 0], ["Li", "4a", 0.1646, 0.5061, 0.0041], ["Li", "4a", 0.1814, 0.6956, 0.002], ["Fe", "4a", 0.1636, 0.3023, 0.0008], ["Si", "4a", 0.1672, 0.9031, 0.005], ["O", "4a", 0.1166, 0.1018, 0.6046], ["O", "4a", 0.1668, 0.703, 0.5966], ["O", "4a", 0.1797, 0.8975, 0.6646], ["O", "4a", 0.1834, 0.4862, 0.6074], ["O", "4a", 0.1839, 0.3139, 0.6102]], "relaxed_in": "r²SCAN+U (U = 2.5 eV on Fe)", "starting_structure": "a calculated one from the Materials Project"}, "ground_state": {"method": "r²SCAN+U", "program": "dft", "energy_above_hull_meV_per_atom": 4}, "notes_on_the_results": {"notes": ["By their coarse meshes of k-points, the list's energies can be several meV off.", "Spins are opposed in all of the Fe–Fe pairs at 3.15 Å.", "This is the lowest state found from 11 collinear starts. The list's distances and energies, per Fe, are from rougher runs with fewer k-points, on the structure relaxed from parallel spins. With the two compared states relaxed and with the full k-points, this state lies 164 meV per Fe below parallel spins. The list leaves out further states, from −76 up."]}}